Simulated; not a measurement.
{"formula": "La3Rh4Ge4", "space_group": "Immm", "property": "pair of antisites", "of": {"defect": "Ge and Rh on each other's sites", "charge": 0}, "method": {"name": "r²SCAN supercell, relaxed in a fixed cell", "program": "dft", "known_error": "It wasn't checked against measurement; in our tests larger cells changed it by up to 0.52 eV, and may change it by more where the two atoms aren't neighbours or leave their sites."}, "notes": ["Two nearby atoms of unlike elements, from among Ge, La and Rh, were exchanged in a supercell of 55 atoms that repeats every 9.4 Å, and all atoms were relaxed in the fixed cell.", "An element's sites are numbered in the order in which the structure lists them."], "values": {"energy_to_exchange_two_nearby_atoms_eV": 0.91}, "structure": {"cell": {"a": 4.19, "b": 4.246, "c": 25.354}, "sites": [["La", "2a", 0, 0, 0], ["La", "4j", 0.5, 0, 0.3556], ["Rh", "4i", 0, 0, 0.2498], ["Rh", "4j", 0.5, 0, 0.1006], ["Ge", "4i", 0, 0, 0.4506], ["Ge", "4j", 0.5, 0, 0.1989]], "relaxed_in": "r²SCAN", "starting_structure": "a calculated one from the Materials Project"}, "ground_state": {"method": "r²SCAN", "program": "dft", "energy_above_hull_meV_per_atom": 0, "magnetic_order": "none"}, "notes_on_the_results": {"notes": ["The cheapest pair that stays exchanged is Ge1–Rh2 (2.49 Å), whose exchange takes 0.91 eV.", "The mean distance to the atoms that were nearest to each site goes from 2.49 to 2.50 Å with Rh on Ge1's site (1 Rh and 2 Ge, which end at 2.44 to 2.60 Å) and from 2.49 to 2.53 Å with Ge on Rh2's site (1 Rh and 2 Ge, which end at 2.44 to 2.64 Å).", "A learned potential (PET-OMat) gave DFT its first guesses, and found no other low minimum by pushing the atoms around this pair, leaving aside any in which it goes back. Also relaxed: Ge2–Rh2 (2.49 Å), 0.89 eV higher; La1–Rh2 (5.38 Å), 3.77 eV higher; La2–Rh1 (5.40 Å) from its first guess, 3.80 eV higher; La2–Rh1 (5.44 Å), 3.84 eV higher; La2–Rh1 (5.40 Å) from a pushed guess, 3.96 eV higher; Ge1–La1 (6.75 Å), 4.72 eV higher. Part of that comparison is only on the relaxation's coarser k-points. La1–Rh2 (3.30 Å), La2–Rh2 (3.18 Å), La2–Rh1 (3.41 Å), La2–Rh1 (3.40 Å), Ge1–La1 (3.23 Å), another La2–Rh2 (3.18 Å) and another Ge1–La1 (3.23 Å) don't count, since on relaxing one of the two atoms goes back to its own site. Further pairs were relaxed only with that potential, which puts Ge1–Rh1 (5.09 Å), Ge2–Rh1 (2.46 Å), Ge2–Rh1 (2.49 Å) and 8 more higher, though it can misrank them."]}, "run_times": {"this_property": ["The learned potential PET-OMat, relaxations of a supercell with an antisite pair, 2 runs (55 atoms): 48 s (15 defect positions) and 63 s (9 defect positions) on 16 vCPUs.", "r²SCAN relaxation in a fixed cell, 18 runs (55 atoms, 18 k-points): from 2.1 min (7 steps) to 7.6 min (19 steps) on 16 vCPUs, summing to 73 min.", "r²SCAN single point, 37 runs: from 69 s (55 atoms, 18 k-points, spin-polarised) to 11 min (55 atoms, 144 k-points) on 16 vCPUs, summing to 2.0 h.", "r²SCAN single point (11 atoms, 90 k-points): 31 s on 4 vCPUs (Intel Xeon).", "Together these used 51 vCPU-hours.", "Its runs, timed or not, include those on the perfect crystal."]}}